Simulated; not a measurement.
{"formula": "VPd5P", "space_group": "P4/mmm", "property": "orbital make-up of the electronic states", "method": {"name": "r²SCAN, with Löwdin's projections of the states", "program": "our DFT code", "known_error": "In our tests on 61 crystals, our DFT code and VASP agreed within 0.05 eV on a centre and 1 point on a share nine times in ten, but another choice of orbitals often changes a share by 10 to 60% of itself, and typically moves a centre by 0.1 eV, or by 0.3 for an early metal's d and 0.7 for a metal's p."}, "notes": ["Our DFT code projects the states on free atoms' orbitals, made orthogonal by Löwdin's method, and our own script averages over energy, so counts and shares are approximate.", "A shell's centre is the mean energy of the middle 80% of its filled states, over all its element's atoms, and its marks are the means around their 10% and 90% points. Its count includes its share of the bonds, so a formally empty shell has one too.", "Energies are from the Fermi level, and states are counted down to −12 eV, or −17 for V 3d and P 3p. A shell may have gaps between its marks, so its centre is a mean and needn't be a level. Weight in a distant band can pull a mark far out, and the centre too.", "Densities of states are of both spins, and are converged to about 5%, except beside narrow peaks and in dips. Those at the Fermi level are averaged over about 0.1 eV, so beside a steep edge they take in its tail.", "The rest of the states lies in shells that aren't named, such as most elements' outer s, or in no orbital, as between the atoms. Most metals' empty p shells aren't projected on, so their neighbours' counts and shares take in part of that weight.", "The remaining notes are on the crystal's structure and ground state.", "r²SCAN can give a metal moments that are too large, or that the real one lacks, and can choose the wrong order."], "structure": {"cell": {"a": 3.898, "c": 6.835}, "sites": [["V", "1a", 0, 0, 0], ["Pd", "1c", 0.5, 0.5, 0], ["Pd", "4i", 0, 0.5, 0.2909], ["P", "1d", 0.5, 0.5, 0.5]], "relaxed_in": "r²SCAN", "starting_structure": "a calculated one from the Alexandria database"}, "values": {"filled_shells": {"V 3d": {"electrons_per_atom": 3.6, "centre_eV": -1.8, "lower_mark_eV": -4.6, "upper_mark_eV": -0.2}, "Pd 4d": {"electrons_per_atom": 9.2, "centre_eV": -3.54, "lower_mark_eV": -5.6, "upper_mark_eV": -1.7}, "P 3p": {"electrons_per_atom": 3.5, "centre_eV": -5.57, "lower_mark_eV": -7.2, "upper_mark_eV": -1.5}}, "states_at_the_fermi_level_per_eV_per_atom": 0.44, "mean_states_per_eV_per_atom_in_ranges_from_the_fermi_level": {"−1.5 to 0 eV": 0.61, "−0.3 to 0 eV": 0.57, "0 to 0.3 eV": 0.41, "0 to 1.5 eV": 0.56}, "shares_at_the_fermi_level_percent": {"V 3d": 39, "Pd 4d": 36, "P 3p": 9, "the rest": 15}, "states_at_the_fermi_level_per_eV_per_atom_of_its_element": {"V 3d": 1.21, "Pd 4d": 0.22, "P 3p": 0.29}}, "ground_state": {"method": "r²SCAN", "program": "our DFT code", "energy_above_hull_meV_per_atom": 0, "magnetic_order": "ferromagnetic"}, "notes_on_the_results": {"notes": ["Within 1.5 eV of the Fermi level the density of states, per eV and atom and averaged over about 0.1 eV, is highest (0.97) at −1.35 eV. Within 1.5 eV of the Fermi level it is lowest (0.39) at −0.45 eV."]}, "run_times": {"this_property": ["Our DFT code, r²SCAN single point with density of states (7 atoms, 405 k-points, 2,890-point k-mesh for the density of states, spin-polarised): 26 s on 16 vCPUs (AMD EPYC)."]}}